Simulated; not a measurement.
{"formula": "Rb3Na2IrO6", "space_group": "C2/m", "property": "orbital make-up of the electronic states", "method": {"name": "r²SCAN, with Löwdin's projections of the states", "program": "our DFT code", "known_error": "In our tests on 61 crystals, our DFT code and VASP agreed within 0.05 eV on a centre and 1 point on a share nine times in ten, but another choice of orbitals often changes a share by 10 to 60% of itself, and typically moves a centre by 0.1 eV, or by 0.3 for an early metal's d and 0.7 for a metal's p."}, "notes": ["Our DFT code projects the states on free atoms' orbitals, made orthogonal by Löwdin's method, and our own script averages over energy, so counts and shares are approximate.", "A shell's centre is the mean energy of the middle 80% of its filled states, over all its element's atoms, and its marks are the means around their 10% and 90% points. Its count includes its share of the bonds, so a formally empty shell has one too.", "What a shell has below the lowest energy that is counted, as in the 2s bands of N, O and F, is left out, so its count can be short.", "Energies are from the Fermi level, and states are counted down to −12 eV, or −17 for Rb 4p. A shell may have gaps between its marks, so its centre is a mean and needn't be a level. Weight in a distant band can pull a mark far out, and the centre too.", "Densities of states are of both spins, and are converged to about 5%, except beside narrow peaks and in dips. Those at the Fermi level are averaged over about 0.1 eV, so beside a steep edge they take in its tail.", "The empty d shell of Rb isn't projected on, though those of Ca, Sr and Ba are. So the other atoms' figures take in part of that weight, and can read up to about a fifth higher than they would beside one of those three.", "The rest of the states lies in shells that aren't named, such as most elements' outer s, or in no orbital, as between the atoms. Most metals' empty p shells aren't projected on, so their neighbours' counts and shares take in part of that weight.", "These states are calculated without spin–orbit coupling, which would split Ir 5d and Rb 4p.", "The remaining notes are on the crystal's structure and ground state.", "Without a U, r²SCAN can turn an insulating oxide or halide with moments into a metal.", "The magnetic orders were compared without spin–orbit coupling, which is strong on Ir, and can change which is lowest.", "r²SCAN can give a metal moments that are too large, or that the real one lacks, and can choose the wrong order."], "values": {"filled_shells": {"Rb 4p": {"electrons_per_atom": 5.9, "centre_eV": -10.86, "lower_mark_eV": -11.8, "upper_mark_eV": -10.3}, "Ir 5d": {"electrons_per_atom": 5.9, "centre_eV": -5.56, "lower_mark_eV": -6.2, "upper_mark_eV": -1.9}, "O 2p": {"electrons_per_atom": 5.0, "centre_eV": -2.41, "lower_mark_eV": -5.6, "upper_mark_eV": -0.9}}, "states_at_the_fermi_level_per_eV_per_atom": 0.52, "mean_states_per_eV_per_atom_in_ranges_from_the_fermi_level": {"−1.5 to 0 eV": 0.6, "−0.3 to 0 eV": 0.47, "0 to 0.3 eV": 0.28, "0 to 1.5 eV": 0.22}, "shares_at_the_fermi_level_percent": {"O 2p": 62, "Ir 5d": 33, "the rest": 4}, "states_at_the_fermi_level_per_eV_per_atom_of_its_element": {"Ir 5d": 2.08, "O 2p": 0.65}}, "structure": {"cell": {"a": 5.943, "b": 10.286, "c": 6.422, "beta": 107.55}, "sites": [["Rb", "2a", 0, 0, 0], ["Rb", "4g", 0, 0.3234, 0], ["Na", "4h", 0, 0.1649, 0.5], ["Ir", "2d", 0, 0.5, 0.5], ["O", "4i", 0.2959, 0, 0.6847], ["O", "8j", 0.1941, 0.3671, 0.6744]], "relaxed_in": "r²SCAN", "starting_structure": "a calculated one from the Alexandria database"}, "ground_state": {"method": "r²SCAN", "program": "our DFT code", "energy_above_hull_meV_per_atom": 38, "magnetic_order": "ferromagnetic"}, "notes_on_the_results": {"notes": ["Within 1.5 eV of the Fermi level the density of states, per eV and atom and averaged over about 0.1 eV, is highest (1.50) at −1.25 eV. It stays above half of that from −2.08 to −1.12 eV, which reaches beyond those 1.5 eV. Within 1.5 eV of the Fermi level it is lowest (0.000) at the upper end of that range."]}, "run_times": {"this_property": ["Our DFT code, r²SCAN single point with density of states (12 atoms, 294 k-points, 1,859-point k-mesh for the density of states, spin-polarised): 42 s on 16 vCPUs (AMD EPYC)."]}}